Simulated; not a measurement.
{"property": "energy of a planar fault", "host": "CuAu", "host_structure": "L1₀", "fault": "complex stacking fault on (1 1 1), with a shift of 1/6[-2 1 1]", "series": ["The complex stacking fault on (1 1 1), with a shift of 1/6[-2 1 1] in L1₀ crystals", "Planar faults in L1₀ CuAu"], "definition": "The energy is the excess over the perfect crystal, for each unit of the fault's area.", "method": "r²SCAN, with plane waves and PAW, in a periodic cell with no vacuum. The learned potential PET-MAD relaxed 4 shaken starts. None of those settled as this fault. r²SCAN relaxed the ideal structure, with the atoms and the cell's third vector free. No atom was added or removed. ", "known_errors": "This method missed its check against measurements. On 15 faults in eight ordered metals the median error was 41% (57 mJ/m²), 13 were too high, seven of them twofold or more, and only 52 of 75 pairs were in the right order. Cells half as long again moved 14 faults' energies by 1.2 mJ/m² (0.5%) on average, and at most by 9 (2.5%). A search with about three times the starts changed none of 19 boundaries drawn at random. A metal's expansion is an estimate, corrected by the finer mesh's stress and a guessed stiffness, and can differ by 0.05 Å from its relaxed structure's.", "fault_energy_mJ_per_m2": null, "no_result": "It isn't stable in r²SCAN in this cell: it slid to another structure, or to the perfect crystal.", "starts_on_the_coarser_mesh_r2SCAN": [{"start": "the ideal structure", "atoms": 22, "energy_mJ_per_m2": 97.6, "sideways_move_from_the_ideal_ang": 1.04, "ended": "as another structure"}], "perfect_crystal_r2SCAN": {"space_group": "P4/mmm (123)", "unstrained_cell_to_which_the_indices_refer": {"a_ang": 4.051, "b_ang": 4.051, "c_ang": 3.541, "alpha": 90.0, "beta": 90.0, "gamma": 90.0}, "bulk_modulus_at_fixed_shape_and_sites_GPa": 157, "atoms": [{"element": "Cu", "neighbours_ang": "8 Au at 2.690, 4 Cu at 2.864", "bader_charge_e": 0.35}, {"element": "Au", "neighbours_ang": "8 Cu at 2.690, 4 Au at 2.864", "bader_charge_e": -0.35}]}, "run_times": ["r²SCAN relaxation of the perfect crystal, in the DFT code (2 atoms): 34 s on 8 vCPUs (AMD EPYC).", "a search of a boundary's structures on the learned potential PET-MAD (22 atoms): 25 s on 16 vCPUs (Intel Xeon).", "r²SCAN relaxation of a fault, with single points of it and of the perfect crystal, in the DFT code (22 atoms): 578 s on 16 vCPUs (AMD EPYC 9755)."]}